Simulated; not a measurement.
{"formula": "HoWB4", "space_group": "Pbam", "property": "infrared spectrum", "method": {"name": "r²SCAN, from the harmonic vibrations at Γ and the Born charges", "program": "our DFT code", "known_error": "In our tests of r²SCAN on 200 measured infrared and Raman lines of 41 crystals, half of the frequencies were within 1.6% and nine in ten within 7%, soft ones worst, but no intensity was compared with a measurement; none of those tests used our PAW files with 4f in the core."}, "notes": ["By symmetry, the optical modes are 12Ag + 12B1g + 6B2g + 6B3g, seen in Raman spectra alone; 5B1u + 11B2u + 11B3u, seen in infrared spectra alone; and 6Au, seen in neither.", "Only a few kinds of bond are examined in naming a mode's motion, so it may also stretch others.", "The lines are at their harmonic, transverse frequencies. Stability away from Γ wasn't calculated. Intensities are areas, averaged over directions and for a mole of the formula as it's written. A relative one has the largest as 100, and is null where symmetry forbids the line. Brackets give the direction of the field that is absorbed. Only the main shares of the kinetic energy are given.", "The values leave out spin–orbit coupling.", "The remaining notes are on the crystal's structure and ground state.", "Ho is calculated as trivalent, with its 4f electrons held in the core, so their moment and levels are left out. Its PAW file is pslibrary's, regenerated with an added f projector that was set by agreement with VASP.", "In an intermetallic compound, boride, carbide or silicide of a transition metal, the gap in r²SCAN can be too wide as well as too narrow.", "The ground state's values with spin–orbit coupling are our DFT code's without it, plus the changes that VASP finds in r²SCAN, since our DFT code can't add it with our PAW files that hold 4f electrons in the core."], "caution": "Some of these results are doubtful; see the notes after them.", "values": {"infrared_active_lines": 27, "strongest_line_cm-1": null}, "structure": {"cell": {"a": 6.009, "b": 11.61, "c": 3.608}, "sites": [["Ho", "4g", 0.1275, 0.1493, 0], ["W", "4g", 0.1303, 0.4159, 0], ["B", "4h", 0.0236, 0.6935, 0.5], ["B", "4h", 0.114, 0.5475, 0.5], ["B", "4h", 0.1335, 0.9681, 0.5], ["B", "4h", 0.213, 0.8136, 0.5]], "relaxed_in": "r²SCAN", "starting_structure": "a calculated one from the Materials Project"}, "ground_state": {"method": "r²SCAN", "program": "our DFT code", "energy_above_hull_meV_per_atom": 0, "magnetic_order_without_4f_moments": "none"}, "notes_on_the_results": {"notes": ["In r²SCAN the gap is only 0.27 eV, under the 0.3 eV that we ask of an infrared spectrum. So the spectrum's numbers are only as calculated, and none but the number of lines counts as a value.", "The second strongest line, at 175 cm⁻¹, is 94% as strong as the strongest, so a small error could make them change places.", "The Born charges, as means over directions and each element's atoms, are 3.98 for Ho, −3.62 for W and −0.09 for B. A line's dipole needn't follow from the mean Born charges, since their principal values run from 3.20 to 4.95 for Ho, from −5.40 to −2.58 for W and from −1.55 to 0.76 for B."]}, "run_times": {"this_property": ["Our DFT code, r²SCAN DFPT Γ-point phonons, permittivity and Born charges with their ground state (24 atoms, 162 k-points, 400-point k-mesh for the field's response in a reduced basis): 37 min on 16 vCPUs (Intel Xeon).", "Our DFT code, r²SCAN DFPT permittivity and Born charges with their ground state (24 atoms, 616 k-points, 9,504-point k-mesh for the field's response in a reduced basis): 29 min on 32 vCPUs (Intel Xeon).", "Together these used 25 vCPU-hours."]}}